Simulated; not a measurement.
{"formula": "BaAg2ZrF8", "space_group": "P2/m", "property": "spin–orbit splittings at the band edges", "method": {"name": "r²SCAN with spin–orbit coupling", "program": "dft", "known_error": "In our tests on 11 semiconductors with no atom heavier than tellurium, r²SCAN's split-off energies were typically 5% under the measured ones (in Carrier and Wei, arXiv:cond-mat/0403409), while its gaps are usually too narrow, and its spin splittings have had only one test against measurement (Sakano et al., arXiv:1205.3005)."}, "notes": ["The bands, and so the gap, were made self-consistent with spin–orbit coupling, with no atom moved.", "The crystal has an inversion, which with time reversal keeps every level twofold, so no band's spins are split.", "Coordinates of k are in the reciprocal axes of the conventional cell.", "The remaining notes are on the crystal's structure and ground state.", "r²SCAN puts Cu's and Ag's filled d levels too high, so such a compound's gap is typically 1 to 2 eV too narrow, and can close."], "values": {"r²SCAN_gap_without_the_coupling_eV": 2.92, "r²SCAN_gap_with_the_coupling_eV": 2.85, "valence_top_at": "zone-boundary point k = (0.5, 0, 0)", "conduction_bottom_at": "Γ", "valence_spin_splitting_meV": 0, "valence_spin_splitting_coefficient_α_eV_Å": 0, "conduction_spin_splitting_meV": 0, "conduction_spin_splitting_coefficient_α_eV_Å": 0}, "structure": {"cell": {"a": 4.416, "b": 7.892, "c": 5.602, "beta": 95.54}, "sites": [["Ag", "2i", 0, 0.247, 0], ["Ba", "1g", 0.5, 0, 0.5], ["Zr", "1h", 0.5, 0.5, 0.5], ["F", "2m", 0.0205, 0, 0.7549], ["F", "2n", 0.1058, 0.5, 0.284], ["F", "4o", 0.399, 0.3045, 0.7149]], "relaxed_in": "r²SCAN", "starting_structure": "a calculated one from the Alexandria database"}, "ground_state": {"method": "r²SCAN", "program": "dft", "energy_above_hull_meV_per_atom": 98, "magnetic_order": "none"}, "notes_on_the_results": {"notes": ["Without the coupling, neither edge is a threefold level that lies clear of the other bands, so no split-off energy is given."]}, "run_times": {"this_property": ["r²SCAN+SOC single point with band energies (12 atoms, 48 k-points, with a search for the band edges over many further k-points): 10 s on 16 vCPUs (AMD EPYC)."]}}